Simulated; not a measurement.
{"what": "The least recoil energy that knocks AlF off a surface, as in sputtering and in the ion step of plasma atomic layer etching", "surface": "AlN(0001), with three F for every four top Al atoms", "kick": "It's given to the group AlF, led by its Al, with ligands that it shared with its neighbours, along the outward normal. All its atoms get the same velocity, whereas a real collision usually hits one. Of a recoil of the Al alone, only 59% would be the motion of the group as a whole, so its threshold could be quite different.", "series": "Other records change the material, its ending, the modifier, its coverage, the kicked atoms or the angle.", "method": "Born–Oppenheimer molecular dynamics in plane-wave PAW DFT, with r²SCAN in VASP, a cutoff of 400 eV and no dipole correction. It has Γ alone, Gaussian smearing of 0.08 eV, whose free energy it follows, and the PAW files Al, F, H and N.", "search": "The kicked atoms are given one common velocity, and the rest start still, at 0 K. Velocity Verlet moves them on VASP's forces, with no thermostat and a time step that keeps each move under about 0.1 Å. As bonds stretch, the electrons are solved again from spin-polarised starts, and a lower state is taken. A trial near the threshold then goes back to about where that state became the lower. The energy that it still gains is added to the outward motion of the kicked atoms and their ligands. A trial ends once the leading atom has turned back, or has come clear, with whatever it carries, by 2.5 Å more than the covalent radii's sum and at least 4 Å, or by 0.8 Å less once it's over the whole slab and pulled by under 0.2 eV/Å. One that does neither in 1.6 ps or 700 steps, or that nears the slab's next image, counts as not leaving. One that is clear counts as leaving if it has energy to spare. That is its kinetic energy along the normal, less the binding that remains and the numerical drift of the total energy, of which a hot molecule, or one with atoms that weren't kicked, is charged only its rise's share. The binding comes from the slab and the fragment calculated apart, each neutral and as it stands. Kicks are tried until one that takes it off and one that doesn't lie within 6%. That assumes that a stronger kick never does less, which can fail where the atom runs into others or can take them with it. Where that seemed likely, a weaker kick was tried too.", "limits": "This is one site and one direction, and counts only the first flight. What leaves is taken to be neutral, and the electrons stay in their lowest state that was found. Their total spin is free to change, which a real flight may be too quick for, and would then cost more. There are no vibrations, which would spread the threshold, and no spin–orbit coupling, which would lower it for a heavy open-shell atom. It isn't the ion energy at which sputtering begins, since an ion passes on only part of its energy, and that has to be turned outwards.", "check_against_measurements": "Three thresholds in r²SCAN were checked against electron-beam damage. A threshold's largest part is the energy to free an atom, which was checked by 24 elements' cohesive energies, without zero-point or spin–orbit terms. In r²SCAN those are a mean of 0.36 eV (6%) off, and the differences between elements 0.51 eV (25%), of which 94% have the right sign. The three thresholds meet the marks that were set beforehand, and those differences miss theirs, of 20%. Neither check has a surface of this sort, so it's unchecked.", "slab": "Al₄₈F₉H₉N₄₈, over 100 Å². The slab was cut from the bulk crystal, with 4 bilayers, and H on three in four of the back's N atoms, which fills its bands. The lowest 2 bilayers and those H are held. The top's arrangement is the lowest in DFT of several that annealing with the learned potential PET-MAD-S proposed. The slab is undoped, so the field of the crystal's spontaneous polarisation isn't screened by carriers. Its lowest empty level lies at its back, which narrows its gap and can take an adsorbate's electron. In the pattern that was calculated for this cell, two F in three lean into uneven bridges. Its lattice is r²SCAN+rVV10's, from our DFT code. Its free atoms were relaxed in r²SCAN in VASP, to a largest force of 0.04 eV/Å.", "threshold_in_r²SCAN": {"eV": 12.8, "between_eV": [12.44, 13.12], "found": "as the middle of those two kicks, to within 2.7%", "the_Al_leaves_just_above_it_as": "AlF₂"}, "the_kicked_atoms": {"about": "In r²SCAN, before the kick. Bonds are judged by distance, up to 1.25 times the covalent radii's sum, but none is counted between a compound's cations, and only one for an H on a non-metal. Bader's charges scatter by about 0.1 e between like atoms.", "kicked_mass_Da": 46.0, "depth_of_the_Al_under_the_highest_atom_Å": 1.69, "bonds_to_the_rest_Å": {"Al–N": [1.87, 1.94, 1.95], "Al–F": [2.12], "F–Al": [1.85]}, "bonds_within_the_group_Å": {"Al–F": [2.12]}, "in_the_way": "Going straight, a kicked Al would pass 1.75 Å from F 106. They're 2.12 Å apart at rest, and their covalent radii sum to 1.78. That atom is carried off too.", "Bader_charges_e": {"the_kicked_Al": 2.44, "the_whole_group": 1.54, "mean_of_the_atoms_that_hold_it": {"Al": 2.43, "F": -0.9, "N": -2.36}}, "the_slab's_gap_on_these_k_points_eV": 3.96}, "frozen_removal_energy": {"about": "The energy to take the kicked atoms far away with every atom frozen, theirs and the slab's, as single points on the r²SCAN structure. The slab and the free atoms are each neutral, and each the lowest that a few starting spins led to. The other methods start from r²SCAN's electronic states, and only rVV10 has long-range dispersion. Nothing relaxes, so it's more than a desorption energy.", "eV": {"r²SCAN": 11.84, "r²SCAN+rVV10": 12.09, "PBEsol": 11.54, "RPBE": 10.03, "HSE06": 11.74}, "the_methods": "agree that it costs energy", "spread_eV": 2.06, "spread_%_of_r²SCAN's": 17.4, "moments_in_r²SCAN_μB": {"free AlF": 0, "the slab that is left": 2.0}}, "trials_in_r²SCAN": [{"kick_eV": 12.44, "outcome": "the Al turned back", "after_fs": 236, "steps_calculated": 98, "highest_rise_of_the_group's_centre_Å": 3.33, "gained_by_changes_of_spin_state_eV": 0.01, "drift_of_the_total_energy_%_of_the_kick": 2.8}, {"kick_eV": 13.12, "outcome": "AlF₂ leaves", "after_fs": 145, "steps_calculated": 71, "highest_rise_of_the_group's_centre_Å": 4.02, "kinetic_energy_along_the_normal_eV": 0.54, "binding_that_remains_eV": 0.09, "spare_eV": 0.33, "gained_by_changes_of_spin_state_eV": 0.04, "drift_of_the_total_energy_%_of_the_kick": 1.5}, {"kick_eV": 13.89, "outcome": "AlF₂ leaves", "after_fs": 118, "steps_calculated": 69, "highest_rise_of_the_group's_centre_Å": 4.16, "kinetic_energy_along_the_normal_eV": 1.41, "binding_that_remains_eV": 0.22, "spare_eV": 1.09, "gained_by_changes_of_spin_state_eV": 0.02, "drift_of_the_total_energy_%_of_the_kick": 1.1}, {"kick_eV": 16.88, "outcome": "AlF₂ leaves", "after_fs": 89, "steps_calculated": 62, "highest_rise_of_the_group's_centre_Å": 4.39, "kinetic_energy_along_the_normal_eV": 4.29, "binding_that_remains_eV": 0.26, "spare_eV": 3.91, "gained_by_changes_of_spin_state_eV": 0.03, "drift_of_the_total_energy_%_of_the_kick": 0.9}], "the_slowest_flight_that_left": {"about": "In r²SCAN, after the kick of 13.12 eV. The rise, the kinetic energy and the pull are along the normal, for the centre of mass of the kicked atoms with any ligands that hung on them, less any that have broken away. Their moment is that within the PAW spheres, which hold only part of it.", "columns": ["fs", "rise_Å", "kinetic_energy_eV", "the_cell's_potential_energy_eV", "pull_back_eV_per_Å", "moment_μB"], "rows": [[7.43, 0.54, 11.11, 1.95, 6.39, 0.0], [15.93, 1.06, 7.4, 5.02, 6.95, 0.0], [26.05, 1.56, 4.33, 6.89, 5.41, 0.0], [38.9, 2.02, 2.13, 8.15, 4.12, 0.0], [60.97, 2.52, 0.77, 9.85, 1.07, 0.19], [90.71, 3.04, 0.82, 10.06, -0.45, 0.27], [114.04, 3.53, 1.16, 9.92, 0.91, 0.32], [145.39, 4.02, 0.3, 10.0, -1.78, 0.3]], "hardest_pull_eV_per_Å": 7.24, "at_a_rise_of_Å": 0.89, "as_AlF₂_comes_clear": {"angle_from_the_normal_deg": 26, "kinetic_energy_of_its_sideways_motion_eV": 0.13, "kinetic_energy_of_its_rotation_and_vibration_eV": 1.5, "kinetic_energy_of_the_slab_eV": 1.15, "largest_move_of_an_atom_of_the_slab_Å": 0.37}}, "tests_of_the_method": {"The frozen removal energy in r²SCAN on a shifted 2×2 mesh": {"eV": 11.91, "difference_eV": 0.06, "difference_%": 0.5}, "The frozen removal energy in r²SCAN with harder or semicore PAW files at 600 eV": {"eV": 11.86, "difference_eV": 0.01, "difference_%": 0.1}, "The whole search in PBEsol, on the slab relaxed in it at the same lattice": {"eV": 12.09, "difference_eV": -0.69, "difference_%": -5.4, "between_eV": [11.77, 12.42]}, "The whole search in RPBE, on the slab relaxed in it at the same lattice": {"eV": 11.34, "difference_eV": -1.44, "difference_%": -11.3, "between_eV": [11.03, 11.64]}}, "structure": {"about": "In Å, with atoms counted from 0.", "cell": [[10.752, 0.0, 0.0], [-5.376, 9.311, 0.0], [0.0, 0.0, 24.8]], "symbols": ["N", "N", "N", "N", "N", "N", "N", "N", "N", "N", "N", "N", "Al", "Al", "Al", "Al", "Al", "Al", "Al", "Al", "Al", "Al", "Al", "Al", "N", "N", "N", "N", "N", "N", "N", "N", "N", "N", "N", "N", "Al", "Al", "Al", "Al", "Al", "Al", "Al", "Al", "Al", "Al", "Al", "Al", "N", "N", "N", "N", "N", "N", "N", "N", "N", "N", "N", "N", "Al", "Al", "Al", "Al", "Al", "Al", "Al", "Al", "Al", "Al", "Al", "Al", "N", "N", "N", "N", "N", "N", "N", "N", "N", "N", "N", "N", "Al", "Al", "Al", "Al", "Al", "Al", "Al", "Al", "Al", "Al", "Al", "Al", "H", "H", "H", "H", "H", "H", "H", "H", "H", "F", "F", "F", "F", "F", "F", "F", "F", "F"], "positions": [[-0.896, 4.656, 3.022], [-0.898, 7.759, 3.023], [-3.583, 9.309, 3.023], [1.793, 3.105, 3.023], [1.793, 6.206, 3.023], [4.48, 1.552, 3.022], [4.478, 4.656, 3.023], [4.48, 7.759, 3.022], [7.169, 0.002, 3.022], [7.169, 3.102, 3.022], [-3.583, 6.209, 3.022], [9.854, 1.552, 3.023], [-1.755, 6.144, 3.586], [3.621, 0.064, 3.586], [0.896, 1.552, 3.617], [0.823, 4.656, 3.586], [0.896, 7.759, 3.617], [3.621, 3.04, 3.586], [3.621, 6.271, 3.586], [3.621, 9.248, 3.586], [6.198, 1.552, 3.586], [6.272, 4.656, 3.617], [6.198, 7.759, 3.586], [-1.755, 3.167, 3.586], [-1.792, 6.208, 5.481], [3.584, 0.0, 5.481], [0.896, 1.552, 5.481], [0.896, 4.656, 5.481], [0.896, 7.759, 5.481], [3.584, 3.104, 5.481], [3.584, 6.208, 5.481], [8.96, 0.0, 5.481], [6.272, 1.552, 5.481], [6.272, 4.656, 5.481], [-4.48, 7.759, 5.481], [-1.792, 3.104, 5.481], [-0.896, 4.656, 6.069], [-0.896, 7.759, 6.069], [1.792, 0.0, 6.069], [1.792, 3.104, 6.069], [1.792, 6.208, 6.069], [4.48, 1.552, 6.069], [4.48, 4.656, 6.069], [4.48, 7.759, 6.069], [7.168, 0.0, 6.069], [7.168, 3.104, 6.069], [-3.584, 6.208, 6.069], [-0.896, 1.552, 6.069], [-0.921, 4.635, 7.928], [-0.862, 7.748, 7.927], [1.793, 0.002, 7.965], [1.785, 3.069, 7.927], [1.79, 6.208, 7.965], [4.51, 1.564, 7.928], [4.458, 4.676, 7.927], [4.482, 7.757, 8.009], [1.787, 9.309, 8.009], [7.165, 3.108, 7.965], [-3.591, 6.237, 7.927], [-0.892, 1.554, 8.008], [-1.792, 6.208, 8.485], [3.618, 0.0, 8.476], [0.909, 1.54, 8.632], [0.879, 4.627, 8.475], [0.9, 7.742, 8.632], [3.584, 3.104, 8.485], [3.568, 6.202, 8.625], [8.96, 0.0, 8.637], [6.275, 1.569, 8.626], [6.255, 4.684, 8.483], [-4.467, 7.771, 8.625], [8.944, 3.109, 8.625], [-1.793, 6.208, 10.326], [3.709, 0.0, 10.295], [0.962, 1.532, 10.576], [0.834, 4.549, 10.294], [0.881, 7.692, 10.578], [3.583, 3.105, 10.325], [3.535, 6.161, 10.57], [8.96, 0.0, 10.549], [6.257, 1.619, 10.573], [6.21, 4.763, 10.299], [-4.414, 7.779, 10.572], [8.911, 3.15, 10.571], [-0.88, 4.742, 10.998], [-0.979, 7.73, 10.999], [-3.347, 9.31, 11.118], [1.858, 3.162, 10.997], [1.678, 6.002, 11.117], [4.398, 1.582, 10.998], [4.495, 4.57, 11.0], [4.493, 7.738, 11.137], [7.144, 0.001, 11.142], [7.053, 3.308, 11.118], [-3.517, 6.151, 10.999], [-0.884, 1.573, 11.141], [-0.886, 7.759, 2.0], [1.787, 0.009, 2.0], [1.787, 3.095, 2.0], [1.787, 6.216, 2.0], [4.49, 4.656, 2.0], [1.787, 9.302, 2.0], [7.163, 3.113, 2.0], [7.163, 6.198, 2.0], [-0.886, 1.552, 2.0], [-2.25, 7.957, 12.322], [3.131, 1.358, 12.322], [2.3, 4.383, 12.318], [-0.059, 5.722, 12.324], [4.59, 7.564, 12.804], [6.949, 0.004, 12.808], [5.319, 3.582, 12.323], [7.676, 4.935, 12.321], [-0.789, 1.745, 12.807]], "held_atoms": [0, 1, 2, 3, 4, 5, 6, 7, 8, 9, 10, 11, 12, 13, 14, 15, 16, 17, 18, 19, 20, 21, 22, 23, 24, 25, 26, 27, 28, 29, 30, 31, 32, 33, 34, 35, 36, 37, 38, 39, 40, 41, 42, 43, 44, 45, 46, 47, 96, 97, 98, 99, 100, 101, 102, 103, 104], "kicked_atoms": [86, 105], "direction_of_the_kick": [0, 0, 1], "moves_of_over_0.2_Å_by_the_end_of_the_trial_at_13.12_eV": {"N 82": [-0.12, -0.23, -0.06], "Al 86": [0.73, 0.59, 4.35], "Al 89": [0.14, -0.03, -0.2], "F 105": [-2.12, 1.67, 3.56], "F 106": [0.2, -0.21, 1.76], "F 109": [-0.32, 0.05, -0.08], "F 110": [-0.27, -0.08, -0.02], "F 111": [0.04, -0.25, 0.0], "F 112": [-0.07, 0.24, 0.08], "F 113": [-0.37, -0.07, -0.01]}}, "run_times": ["r²SCAN relaxation in VASP (114 atoms): 345 s on 32 vCPUs (AMD EPYC).", "single point in VASP (r²SCAN), 9 runs (111 to 114 atoms): 54 to 491 s each on 32 vCPUs (AMD EPYC, Intel Xeon).", "single points of a free atom or molecule in VASP, in several spin states (r²SCAN), 5 runs (2 to 3 atoms): 38 to 96 s each on 16 vCPUs (AMD EPYC, Intel Xeon).", "a leg of a r²SCAN trajectory in VASP, 6 runs (114 atoms): 548 to 4,607 s each on 32 vCPUs (AMD EPYC, Intel Xeon).", "PBEsol relaxation in VASP (114 atoms): 131 s on 32 vCPUs (AMD EPYC).", "a leg of a PBEsol trajectory in VASP, 3 runs (114 atoms): 1,581 to 2,258 s each on 32 vCPUs (AMD EPYC, Intel Xeon).", "single point in VASP (PBEsol), 2 runs (111 atoms): 218 to 224 s each on 32 vCPUs (AMD EPYC).", "single points of a free atom or molecule in VASP, in several spin states (PBEsol), 2 runs (3 atoms): 21 to 59 s each on 16 vCPUs (AMD EPYC).", "RPBE relaxation in VASP (114 atoms): 193 s on 32 vCPUs (AMD EPYC).", "a leg of a RPBE trajectory in VASP, 3 runs (114 atoms): 1,835 to 2,465 s each on 32 vCPUs (AMD EPYC, Intel Xeon).", "single point in VASP (RPBE), 2 runs (111 atoms): 187 to 455 s each on 32 vCPUs (AMD EPYC, Intel Xeon).", "single points of a free atom or molecule in VASP, in several spin states (RPBE), 2 runs (3 atoms): 23 to 33 s each on 16 vCPUs (AMD EPYC, Intel Xeon).", "single points in VASP (r²SCAN, r²SCAN+rVV10, PBEsol, RPBE), 2 runs (112 to 114 atoms): 101 to 261 s each on 32 vCPUs (AMD EPYC).", "single points of a free atom or molecule in VASP, in several spin states (r²SCAN, r²SCAN+rVV10, PBEsol, RPBE) (2 atoms): 69 s on 16 vCPUs (AMD EPYC).", "r²SCAN single point in VASP, with Bader's charges by critic2 (114 atoms): 105 s on 32 vCPUs (AMD EPYC).", "single points in VASP (r²SCAN, HSE06), 2 runs (112 to 114 atoms): 429 to 472 s each on 32 vCPUs (AMD EPYC).", "single points of a free atom or molecule in VASP, in several spin states (r²SCAN, HSE06) (2 atoms): 92 s on 16 vCPUs (AMD EPYC)."]}